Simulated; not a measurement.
{"formula": "BaPuF6", "space_group": "R-3m", "property": "relaxed structure and formation energy", "method": {"name": "r²SCAN+U (U = 1 eV on Pu)", "program": "dft", "known_error": "On 18 oxides and halides of Np and Pu in our tests, each left out of the fit of its elements' energies, it missed measured formation enthalpies by 0.04 eV per atom on average, but, partly against estimated enthalpies, it put some halides 0.05 to 0.27 too low."}, "notes": ["A learned potential took the relaxation's first steps, and DFT finished it. No distortion of lower symmetry was looked for, except any that an order of spins or orbitals brings, so the crystal may be unstable against one.", "The values with spin–orbit coupling rest on a further run, with no atom moved and the spins started along c. All the others leave it out.", "The hull is built from a list of measured and predicted phases of these elements, in the same method. Most of those were relaxed by a learned potential and then loosely by DFT, which in a few left the potential's cell as it was.", "The energies of the metals with a U, and of O₂, F₂ and Cl₂, each have a shift that is fitted to measured formation enthalpies.", "The density takes Pu's mass number as 244.", "The formation energy is relative to bcc Ba, Pu's fitted energy and F₂'s fitted energy.", "The moments on plutonium are the spins alone, without the orbital moment, which opposes the spin and is usually as large or larger. The real moments on plutonium, and their order, may be quite different, or they may vanish.", "Plutonium has no stable isotope, so this crystal is radioactive.", "The formation energy isn't corrected for spin–orbit coupling.", "In our tests on NpO₂ and PuO₂, the gap in r²SCAN+U was 0.9 to 1.4 eV too narrow (against the measured gaps in McCleskey et al., J. Appl. Phys. 113, 013515, 2013).", "r²SCAN+U can choose the wrong magnetic order, or give one to a crystal that really has none."], "caution": "Some of these results are doubtful; see the notes after them.", "values": {"formation_energy_eV_per_atom": -3.938, "energy_above_hull_meV_per_atom": 108, "band_gap_eV": 2.24, "gap_is_direct": false, "least_direct_gap_eV": 2.27, "density_g_per_cm3": 3.82, "volume_Å3_per_atom": 26.88, "magnetic_order": "ferromagnetic", "kind_of_order_is_decided_in_this_method": false, "net_moment_μB_per_formula_unit": 4.0, "band_gap_with_spin_orbit_eV": 2.31, "dimensions_of_bonding": 3, "is_polar": false, "nearest_neighbours_Å": {"Pu–F": 2.17, "Ba–F": 2.59}, "neighbours": {"Ba": "6 F at 2.59 Å [BaF₆ octahedron]", "Pu": "6 F at 2.17 Å [PuF₆ octahedron]", "F": "1 Pu at 2.17 Å and 1 Ba at 2.59 Å"}, "lowest_mixture_of_other_formulas": [{"formula": "PuF4", "space_group": "C2/c", "share_of_atoms": 0.625, "formation_energy_eV_per_atom": -3.89, "structure_is_from": "the Materials Project"}, {"formula": "BaF2", "space_group": "Fm-3m", "share_of_atoms": 0.375, "formation_energy_eV_per_atom": -4.197, "structure_is_from": "the Materials Project"}], "energy_above_that_mixture_meV_per_atom": 67}, "structure": {"cell": {"a": 6.591, "c": 17.151}, "sites": [["Ba", "3a", 0, 0, 0], ["Pu", "3b", 0, 0, 0.5], ["F", "18h", 0.1509, 0.8491, 0.5765]], "relaxed_in": "r²SCAN+U (U = 1 eV on Pu)", "before_relaxation": {"source": "a calculated one from the Alexandria database", "space_group": "Fm-3m", "cell": {"a": 9.55}, "sites": [["Ba", "4a", 0, 0, 0], ["Pu", "4b", 0.5, 0.5, 0.5], ["F", "24e", 0.2738, 0, 0]]}}, "notes_on_the_results": {"notes": ["The lowest orders that were compared lie within 1 meV per magnetic atom of each other, so in this method the crystal would order only below about 10 K, if at all, unless other pairs of spins couple more strongly.", "The crystal's relaxation began in space group Fm-3m with 8 atoms in the primitive cell, and didn't keep that symmetry.", "Through its 6 F, Ba shares corners with 6 Pu. Through its 6 F, Pu shares corners with 6 Ba.", "The crystal lies 108 meV per atom above another structure of this formula, one from our own calculations in space group Cmme. That structure has a formation energy of −4.047 eV per atom and 16.6 Å³ per atom, and is listed with 16 atoms in its primitive cell. On its own mesh of k-points, that structure's gap is 2.4 eV in r²SCAN+U (a full calculation may find another magnetic order, and a gap that differs by about 1 eV).", "The magnetic order is undecided, since the lowest states are too close to rank with confidence.", "Occupations of the f shells' natural orbitals, out of 1 for each spin, with U = 1 eV on Pu: Pu, majority 0.99, 0.98 × 3, 0.13 × 2, 0.07 and minority 0.10 × 2, 0.09, 0.04 × 3, 0.00. These 5f orbitals are found without spin–orbit coupling, which would mix them, so the real states are combinations of them.", "The electrons with a U may settle in several states, and this is the lowest that a search found in this cell. The orbitals with a U have less symmetry than the starting structure, and the atoms were free to follow. An order of f orbitals can distort a crystal far more here than it really does.", "The band gap is indirect, from the zone-boundary point k = (0, 0.5, 1) to the zone-boundary point k = (0.5, 0, 0.5). Both edges of the gap belong to the majority spin. The least direct gap within one spin lies at the zone-boundary point k = (0, 0.5, 1). Here k is in the reciprocal axes of the conventional cell."]}, "run_times": {"relaxation_and_ground_state": ["The learned potential PET-OMat, first guess at the structure, which DFT may not use (8 atoms): 13 s on 4 vCPUs (AMD EPYC).", "r²SCAN+U single point, 14 runs (spin-polarised): from 12 s (8 atoms, 3×3×3 k-mesh, light settings) to 61 s (32 atoms, 8 k-points, light settings) on 4 vCPUs (Intel Xeon), summing to 6.9 min.", "r²SCAN+U single point, 3 runs (32 atoms, spin-polarised): from 39 s (16 k-points, light settings) to 2.6 min (64 k-points) on 16 vCPUs (Intel Xeon), summing to 4.1 min.", "r²SCAN+U search for the lowest filling of the orbitals, 3 runs (8 atoms, 16 k-points, spin-polarised, light settings): 13 to 59 s each on 4 vCPUs (Intel Xeon), summing to 2.1 min.", "r²SCAN+U relaxation, 2 runs (8 atoms, spin-polarised): 2.1 min (4×4×4 k-mesh, 8 steps) and 3.5 min (50 k-points, 9 steps) on 4 vCPUs (Intel Xeon).", "r²SCAN+U relaxation (8 atoms, 48 k-points, spin-polarised, 7 steps): 61 s on 16 vCPUs (Intel Xeon).", "r²SCAN+U single point with band energies, 2 runs (8 atoms, 256 k-points, spin-polarised): 10 s (bands at 34 k-points) and 27 s (bands at 50 k-points) on 16 vCPUs.", "r²SCAN+U single point with band energies (8 atoms, 3×3×3 k-mesh, bands at 10 k-points, spin-polarised): 27 s on 4 vCPUs (Intel Xeon).", "r²SCAN+U+SOC single point with band energies (8 atoms, 3×3×3 k-mesh, bands at 10 k-points): 89 s on 4 vCPUs (Intel Xeon).", "Together these used 2.6 vCPU-hours."]}}